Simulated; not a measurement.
{"formula": "BaMg3Zn", "space_group": "P2_1/m", "property": "Bader charges", "method": {"name": "r²SCAN, with Bader's analysis of the density", "program": "our DFT code", "known_error": "In our tests on over 100 crystals, our DFT code's and VASP's mean charges of an element differed by 0.01 e in the median, and by about 0.3 e at most, in perchlorates, where our DFT code's match a calculation with all the electrons."}, "notes": ["A Bader charge is not an oxidation state: in a salt it's usually smaller, and in an alloy it also counts how the atoms share the space.", "Our own script averages the atoms' charges, and gives any maximum of the density on a bond between two like atoms of a non-metal or metalloid to those atoms.", "Electrons between the atoms, as in an electride, count as an atom's unless the density has a maximum there."], "values": {"mean_charges_e": {"Ba": 1.04, "Mg": 0.44, "Zn": -2.37}, "mean_basin_volumes_Å3": {"Ba": 31.3, "Mg": 21.7, "Zn": 44.8}}, "structure": {"cell": {"a": 5.916, "b": 7.422, "c": 6.598, "beta": 103.06}, "sites": [["Ba", "2e", 0.1919, 0.25, 0.2207], ["Mg", "2e", 0.8009, 0.25, 0.6212], ["Mg", "4f", 0.3098, 0.0363, 0.7345], ["Zn", "2e", 0.6459, 0.25, 0.9756]], "relaxed_in": "r²SCAN", "starting_structure": "a calculated one from the Alexandria database"}, "ground_state": {"method": "r²SCAN", "program": "our DFT code", "energy_above_hull_meV_per_atom": 62, "magnetic_order": "none"}, "run_times": {"this_property": ["Our DFT code, r²SCAN single point with Bader charges (10 atoms, 320 k-points): 19 s on 16 vCPUs (AMD EPYC)."]}}